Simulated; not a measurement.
{"formula": "C28H28N2O4", "space_group": "P-1", "property": "band gap", "method": {"name": "HSE06, without phonons or spin–orbit coupling, but for the values that name the coupling", "program": "dft", "known_error": ""}, "notes": ["HSE06's band edges were sought on its k-mesh, at points where the ground state's bands lie at or near their edges, and where its own levels pointed to a narrower gap. So a place that symmetry doesn't fix is usually taken from those bands, and is only rough.", "Coordinates of k are in the reciprocal axes of the conventional cell."], "values": {"band_gap_eV": 3.38, "gap_type": "indirect, but nearly direct", "valence_top_at": "zone-boundary point k = (0, 0, 0.5)", "conduction_bottom_at": "zone-boundary point k = (0, 0.5, −0.5)", "least_direct_gap_eV": 3.4, "least_direct_gap_at": "near k = (0.01, 0.13, −0.51)", "band_gap_with_spin_orbit_eV": 3.38}, "structure": {"cell": {"a": 6.847, "b": 8.317, "c": 10.509, "alpha": 107.76, "beta": 106.96, "gamma": 91.17}, "sites": [["C", "2i", 0.006, 0.3748, 0.2696], ["C", "2i", 0.009, 0.9209, 0.1545], ["C", "2i", 0.0648, 0.5717, 0.8494], ["C", "2i", 0.0714, 0.7485, 0.5633], ["C", "2i", 0.0835, 0.0361, 0.9784], ["C", "2i", 0.1397, 0.2624, 0.5064], ["C", "2i", 0.1407, 0.6988, 0.6858], ["C", "2i", 0.2158, 0.209, 0.6304], ["C", "2i", 0.2175, 0.3889, 0.3434], ["C", "2i", 0.2705, 0.5944, 0.9235], ["C", "2i", 0.2814, 0.3311, 0.4557], ["C", "2i", 0.3509, 0.7228, 0.7646], ["C", "2i", 0.4144, 0.6727, 0.882], ["C", "2i", 0.4408, 0.2024, 0.6918], ["H", "2i", 0.0474, 0.4876, 0.1187], ["H", "2i", 0.1051, 0.0311, 0.2391], ["H", "2i", 0.1025, 0.8158, 0.1369], ["H", "2i", 0.1688, 0.1504, 0.0634], ["H", "2i", 0.1385, 0.8288, 0.4305], ["H", "2i", 0.1932, 0.9445, 0.9609], ["H", "2i", 0.3287, 0.4435, 0.3083], ["H", "2i", 0.3233, 0.5534, 1.0151], ["H", "2i", 0.4448, 0.3387, 0.5076], ["H", "2i", 0.4605, 0.7834, 0.7321], ["H", "2i", 0.4677, 0.1382, 0.7702], ["H", "2i", 0.4249, 0.3037, 0.0548], ["H", "2i", 0.5045, 0.1359, 0.609], ["H", "2i", 0.5223, 0.3312, 0.7413], ["O", "2i", 0.1581, 0.1289, 0.804], ["O", "2i", 0.215, 0.8068, 0.52], ["N", "2i", 0.0791, 0.1706, 0.6827]], "relaxed_in": "r²SCAN+rVV10", "starting_structure": "a measured one from the Crystallography Open Database"}, "ground_state": {"method": "r²SCAN+rVV10", "program": "dft", "energy_above_hull_meV_per_atom": 210, "band_gap_eV": 2.68, "magnetic_order": "none"}, "notes_on_the_results": {"notes": ["Spin–orbit coupling doesn't change the gap in r²SCAN on this structure, and so is taken not to change HSE06's.", "The remaining notes are on the crystal's structure and ground state.", "Its volume ends 8% smaller than in the measured structure from which it began. The calculation leaves out thermal and zero-point expansion."]}, "run_times": {"this_property": ["HSE06 single point with band energies (62 atoms, 24 k-points, bands at 5 k-points): 26 s on 32 vCPUs (AMD EPYC).", "r²SCAN single point, 2 runs (62 atoms): 8 s (24 k-points) and 16 s (84 k-points) on 16 vCPUs (AMD EPYC).", "r²SCAN single point with band energies, 2 runs (62 atoms, 24 k-points): 16 s (bands at 44 k-points) and 22 s (bands at 94 k-points) on 16 vCPUs (AMD EPYC).", "r²SCAN+SOC single point with band energies (62 atoms, 24 k-points, with a search for the band edges over many further k-points): 30 s on 16 vCPUs (AMD EPYC).", "Together these used 38 vCPU-minutes.", "Of these, the runs added for a study of the band edges with spin–orbit coupling (methods run: r²SCAN, r²SCAN+SOC) used 25 vCPU-minutes.", "A calculation may also rest on runs that weren't added for it."]}}